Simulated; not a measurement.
{"formula": "La3ZnGa2", "space_group": "P4/mmm", "property": "Bader charges", "method": {"name": "r²SCAN, with Bader's analysis of the density", "program": "our DFT code", "known_error": "In our tests on over 100 crystals, our DFT code's and VASP's mean charges of an element differed by 0.01 e in the median, and by about 0.3 e at most, in perchlorates, where our DFT code's match a calculation with all the electrons."}, "notes": ["A Bader charge is not an oxidation state: in a salt it's usually smaller, and in an alloy it also counts how the atoms share the space.", "Our own script averages the atoms' charges, and gives any maximum of the density on a bond between two like atoms of a non-metal or metalloid to those atoms.", "Electrons between the atoms, as in an electride, count as an atom's unless the density has a maximum there."], "caution": "The crystal's structure or ground state is in some doubt; see the notes after the results.", "values": {"mean_charges_e": {"La": 1.19, "Zn": -1.04, "Ga": -1.26}, "mean_basin_volumes_Å3": {"La": 25.1, "Zn": 27.0, "Ga": 29.2}}, "structure": {"cell": {"a": 3.735, "c": 11.516}, "sites": [["La", "1a", 0, 0, 0], ["La", "2g", 0, 0, 0.3327], ["Zn", "1d", 0.5, 0.5, 0.5], ["Ga", "2h", 0.5, 0.5, 0.1717]], "relaxed_in": "r²SCAN", "starting_structure": "a calculated one from the Alexandria database"}, "ground_state": {"method": "r²SCAN", "program": "our DFT code", "energy_above_hull_meV_per_atom": 50, "magnetic_order": "none"}, "notes_on_the_results": {"notes": ["The remaining notes are on the crystal's structure and ground state.", "Another structure of this formula, one from Alexandria in space group P-3m1, lies 8 meV per atom below the crystal."]}, "run_times": {"this_property": ["Our DFT code, r²SCAN single point with Bader charges (6 atoms, 588 k-points): 19 s on 4 vCPUs (AMD EPYC)."]}}